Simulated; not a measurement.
{"formula": "Cr4TiSe8", "space_group": "P-3m1", "property": "magnetic ground state among collinear orders", "method": {"name": "r²SCAN", "program": "dft", "known_error": "On metals of V to Ni other than oxides and halides in our tests, it told rightly whether a magnet has a net moment or is an antiferromagnet in 82 of 96, made strong magnets' net moments 14% too large on average, and gave moments to 13 of 22 that have no magnetic order. Its competing phases and elements may have used one too. Put on one zero, their energies agreed within 0.13 meV per atom in nine of ten, but about one magnetic run in fifty ended in another state."}, "notes": ["The moments are spins alone, and a site's is that within a sphere whose radius is about 0.4 of its atom's shortest bond.", "A label such as Cr1 counts that element's sites, in the structure's order.", "The polarisation is averaged over about 0.1 eV.", "Moments that are too large can reverse the polarisation's sign, as they do in iron.", "In our tests r²SCAN made most magnetic metals' net moments too large, a few by over half. A weak moment can be several times too large, and even a large one may not be real."], "caution": "Some of these results are doubtful; see the notes after them.", "structure": {"cell": {"a": 7.225, "c": 5.981}, "sites": [["Cr", "1a", 0, 0, 0], ["Cr", "3f", 0.5, 0, 0.5], ["Ti", "1b", 0, 0, 0.5], ["Se", "2d", "1/3", "2/3", 0.2754], ["Se", "6i", 0.1675, 0.8325, 0.75]], "relaxed_in": "r²SCAN", "starting_structure": "a calculated one, made by putting other elements into a structure from the Materials Project or the Crystallography Open Database and relaxing it with the learned potential PET-OMat"}, "values": {"magnetic_order": "ferromagnetic", "kind_of_order_is_decided_in_this_method": false, "net_moment_μB_per_formula_unit": 11.94, "magnetisation_T": 0.51, "site_moments_μB": {"Cr1": 3.02, "Cr2": 2.87, "Ti": 0.1, "Se1": -0.11, "Se2": -0.1}, "spin_polarisation_at_fermi_level_percent": 29, "list_of_orders": [{"order": "parallel spins", "energy_meV_per_magnetic_atom": 0}, {"order": "spins opposed in none of the Cr2–Cr2 pairs at 3.61 Å, half of the Cr1–Cr2 pairs at 4.69 Å and none of the Cr2–Cr2 pairs at 6.26 Å", "energy_meV_per_magnetic_atom": 3.3}, {"order": "spins opposed in 2/3 of the Cr2–Cr2 pairs at 3.61 Å, half of the Cr1–Cr2 pairs at 4.69 Å and 1/3 of the Cr2–Cr2 pairs at 6.26 Å", "energy_meV_per_magnetic_atom": 8.6}]}, "ground_state": {"method": "r²SCAN", "program": "dft", "energy_above_hull_meV_per_atom": 46}, "notes_on_the_results": {"notes": ["By their coarse meshes of k-points, the list's energies can be several meV off.", "The magnetic order is undecided, since the lowest states are too close to rank with confidence. One of them has opposed spins and no net moment, and the values are for another.", "This is the lowest state found from nine collinear starts. The list's distances and energies, per Cr, are from rougher runs with fewer k-points, on the structure relaxed from parallel spins. With the two compared states relaxed and with the full k-points, the best other state lies 2.4 meV per Cr higher. The list leaves out further states, from +13.9 up.", "The ground state's bands, in r²SCAN, touch or overlap only slightly, and that functional can close a real gap."]}}